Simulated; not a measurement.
{"formula": "NaBiSn2Br8", "space_group": "P2/m", "property": "refractive index and optical absorption", "method": {"name": "r²SCAN+rVV10 by independent particles, moved to HSE06's gap, without excitons, local fields, phonons or spin–orbit coupling", "program": "dft", "known_error": "In our tests on 54 crystals with direct gaps over 1.2 eV, it missed the refractive index measured below the gap by 3% on average, while Abbe numbers were about a quarter too high, and absorption near the edge was often only half the measured."}, "notes": ["If p, d or f levels of Bi form a band edge, spin–orbit coupling mixes them, which can shrink the spread between polarisations.", "The onsets share the error of HSE06's gap. In our tests on 56 compounds of Tl, Pb or Bi, HSE06 without spin–orbit coupling missed the measured gap by 0.5 eV on average, and was usually too wide.", "Coordinates of k are in the reciprocal axes of the conventional cell.", "The remaining notes are on the crystal's structure and ground state.", "Without spin–orbit coupling, the gap in r²SCAN+rVV10 of a compound of Pb, Bi or Po can be far wider than the real one, as it is in PbTe and Bi₂Te₃.", "With spin–orbit coupling a gap in r²SCAN+rVV10 is usually too narrow, so it needn't be nearer the real one than the gap without."], "caution": "Some of these results are doubtful; see the notes after them.", "values": {"refractive_index_at_long_wavelengths": 2.27, "electronic_permittivity": 5.15, "refractive_index_at_589_nm": 2.48, "refractive_index_at_589_nm_by_polarisation": {"along b": 2.4, "at 30° from a": 2.49, "at 31° from c": 2.54}, "birefringence_at_long_wavelengths": 0.052, "birefringence_at_589_nm": 0.14, "abbe_number": null, "onset_of_direct_absorption_at_1_per_μm_eV": 2.76, "onset_above_band_gap_eV": 0.3, "onset_of_direct_absorption_at_10_per_μm_eV": 2.98, "direct_absorption_at_589_nm_per_μm": 0, "efficiency_of_an_ideal_solar_cell_0.5_μm_thick_by_direct_absorption_percent": 6.8}, "structure": {"cell": {"a": 6.684, "b": 8.534, "c": 7.075, "beta": 91.08}, "sites": [["Na", "1a", 0, 0, 0], ["Bi", "1b", 0, 0.5, 0], ["Sn", "2l", 0.5, 0.244, 0.5], ["Br", "2m", 0.2571, 0, 0.6503], ["Br", "2n", 0.2288, 0.5, 0.6629], ["Br", "4o", 0.2495, 0.2529, 0.1475]], "relaxed_in": "r²SCAN+rVV10", "starting_structure": "a calculated one from the Alexandria database"}, "ground_state": {"method": "r²SCAN+rVV10", "program": "dft", "energy_above_hull_meV_per_atom": 37, "magnetic_order": "none"}, "notes_on_the_results": {"notes": ["Every transition is moved up by 0.39 eV, which makes the least direct gap 2.76 eV, as in HSE06. The band gap in HSE06 is 2.46 eV, and without phonons nothing is absorbed between the two.", "The transition across r²SCAN+rVV10's least direct gap, at a point near k = (0.5, 0.17, 0), is allowed: its Kane energy 2|p|²/m is 2.17 eV, as a mean over polarisations.", "Some polarisation reaches 1 per μm at 2.76 eV, and at 2.93 eV all of them do, a spread of 0.17 eV. The first polarisation lies at 21° from c and the last at 24° from a, 85° apart.", "Up to 10 eV, the mean ε₂, smoothed by 0.1 eV, has peaks of 4.4 at 3.2 eV and 10 at 5.0 eV.", "The mean index rises by 0.2457 from 656 to 486 nm, for an Abbe number of 6.0, which doesn't count, since with phonons the crystal would absorb some of that light across its indirect gap.", "Sunlight (AM1.5G) offers 6.7 mA/cm² above the band gap of 2.46 eV, of which a film 500 nm thick on a mirror, with no reflection at its front, absorbs 3.4 by direct transitions. With only the radiative loss of a perfect absorber with that gap, a film's efficiency would be 6.8%.", "Spin–orbit coupling, which is left out, narrows the least direct gap by 0.77 eV, and may move the onsets by as much. The absorption at 589 nm could then be much stronger. A solar cell's efficiency could be far from this one."]}, "run_times": {"this_property": ["HSE06 single point with band energies (12 atoms, 36 k-points, bands at 7 k-points): 37 s on 16 vCPUs (Intel Xeon).", "r²SCAN+rVV10 single point with independent-particle optics (12 atoms, 48 k-points, 24-point k-mesh for the optics, 124 bands, k·p interpolation between the k-points): 89 s on 4 vCPUs (Intel Xeon).", "r²SCAN+rVV10 single point with independent-particle optics (12 atoms, 48 k-points, 1 k-point for the optics, 25 empty bands): 42 s on 4 vCPUs (Intel Xeon).", "Together these used 19 vCPU-minutes."]}}